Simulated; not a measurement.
{"formula": "RbYSiO4", "space_group": "P2_1/m", "property": "Bader charges", "method": {"name": "r²SCAN, with Bader's analysis of the density", "program": "our DFT code", "known_error": "In our tests on over 100 crystals, our DFT code's and VASP's mean charges of an element differed by 0.01 e in the median, and by about 0.3 e at most, in perchlorates, where our DFT code's match a calculation with all the electrons."}, "notes": ["A Bader charge is not an oxidation state: in a salt it's usually smaller, and in an alloy it also counts how the atoms share the space.", "Our own script averages the atoms' charges, and gives any maximum of the density on a bond between two like atoms of a non-metal or metalloid to those atoms.", "The remaining notes are on the crystal's structure and ground state.", "The gap in r²SCAN is typically 20 to 30% too narrow, by our tests."], "structure": {"cell": {"a": 5.554, "b": 5.612, "c": 7.566, "beta": 107.43}, "sites": [["Rb", "2e", 0.1962, 0.25, 0.4318], ["Y", "2e", 0.2803, 0.25, 0.9571], ["Si", "2e", 0.7384, 0.25, 0.8405], ["O", "2e", 0.9188, 0.25, 0.7077], ["O", "2e", 0.9291, 0.25, 0.0523], ["O", "4f", 0.4556, 0.5237, 0.1795]], "relaxed_in": "r²SCAN", "starting_structure": "a calculated one from the Alexandria database"}, "values": {"mean_charges_e": {"Rb": 0.88, "Y": 2.26, "Si": 3.28, "O": -1.6}, "mean_basin_volumes_Å3": {"Rb": 26.9, "Y": 12.8, "Si": 2.8, "O": 17.2}}, "ground_state": {"method": "r²SCAN", "program": "our DFT code", "energy_above_hull_meV_per_atom": 29, "magnetic_order": "none"}, "run_times": {"this_property": ["Our DFT code, r²SCAN single point with Bader charges (14 atoms, 180 k-points): 56 s on 4 vCPUs (Intel Xeon)."]}}